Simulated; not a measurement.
{"formula": "Ca3SnO", "space_group": "Pm-3m", "property": "barrier to an ion's migration", "of": {"ion": "Ca", "charge": 2, "mechanism": "interstitial", "path": "the easiest"}, "method": {"name": "r²SCAN in a supercell, on paths from nudged elastic bands in the learned potential PET-MAD", "program": "The DFT code, with UPET 0.3.1 and ASE 3.30 for the paths", "known_error": "For insulators' own interstitials we have compared only four barriers with measurements, and plain r²SCAN was 0.2 to 0.4 eV too low for F in three fluorites, and 0.06 for Ag in AgBr."}, "notes": ["The barrier is the least energy, above the lowest form of one isolated interstitial, at which the hops that were found join into an endless path. The energy to make the interstitial, its binding to other defects, and zero-point motion are left out.", "The potential's own values, the hops' lengths and the size corrections come from structures that the learned potential PET-MAD relaxed and DFT didn't. The potential was trained on r²SCAN, and has no notion of charge.", "Each energy has its own size correction, for the strain between the defect and its periodic copies, which the potential finds in a cell of 320 atoms.", "Fixed settings of the search for hops, unless a run says otherwise: BFGS relaxes the defect's forms to 0.015 eV/Å or for 150 steps, whichever comes first. A band starts with 5 to 9 images between its ends, and has springs of 1 eV/Å² and the improved tangent. FIRE moves it to 0.3 eV/Å or for 25 steps, and then, with its top image climbing and looser limits for the others, to 0.04 eV/Å or for 80 steps. A band that passes a resting place is split there. A top image that hasn't settled is then moved on its own, by BFGS. A hop is given up if its ends relax to other places, if over 0.12 eV/Å is left on its top image, or if an atom jumps over 2.2 Å between images. In a larger cell BFGS relaxes each form and saddle to 0.01 eV/Å or for 110 steps, with a saddle kept from moving along its band. Any band still running 120 minutes into the search is stopped, and so is any relaxation at 180 minutes.", "Fixed settings of DFT's correction of a hop: it takes up to 10 quasi-Newton steps, which start from the potential's force constants and move no atom over 0.2 Å. They end once the next is predicted to change the energy by under 0.02 eV, or 0.06 after the last that is allowed, and that change is added. A saddle whose first forces reach 0.15 eV/Å (rms) is also tested by a step off it.", "The values leave out spin–orbit coupling.", "The remaining notes are on the crystal's structure and ground state.", "With spin–orbit coupling a gap in r²SCAN is usually too narrow, so it needn't be nearer the real one than the gap without."], "caution": "Some of these results are doubtful; see the notes after them.", "values": {"barrier_eV": 0.32, "path_crosses_the_crystal": "in all three directions", "hops_calculated_in_DFT": [{"between": "two like forms of the interstitial", "atoms_move_by_Å": [1.62, 1.26, 1.26], "saddle_above_the_lowest_form_eV": 0.32}], "neighbours_of_the_ion_that_moves_farthest": {"at_the_limiting_saddle": "1 O at 2.27 Å and 2 Sn at 2.83 Å", "nearest_other_atom_there": "Ca at 2.66 Å", "nearest_O_there_had_they_not_moved": "2.55 Å"}, "size_correction_in_the_barrier_eV": 0.0, "by_the_learned_potential_alone": {"barrier_eV": 0.27, "energies_along_the_limiting_hop_without_size_correction_eV": [0.0, 0.11, 0.23, 0.27, 0.22, 0.1, 0.01], "limiting_hop_bows_by_Å": 0.1}}, "structure": {"cell": {"a": 4.817}, "sites": [["Ca", "3c", 0, 0.5, 0.5], ["Sn", "1a", 0, 0, 0], ["O", "1b", 0.5, 0.5, 0.5]], "relaxed_in": "r²SCAN", "starting_structure": "a measured one from the Crystallography Open Database"}, "ground_state": {"method": "r²SCAN", "program": "dft", "energy_above_hull_meV_per_atom": 0, "magnetic_order": "none"}, "notes_on_the_results": {"notes": ["The supercell has 80 atoms and repeats every 13.6 Å, with the crystal's lattice held. The interstitial is made by adding Ca²⁺, against a uniform background charge, so no polaron goes with it. The crystal's gap is too narrow to tell whether the interstitial keeps that charge, or passes some of it to the bands.", "As the potential relaxes it, without DFT, the interstitial is a pair of Ca atoms 2.52 Å apart, in place of one on a site of Ca.", "For the interstitial, DFT's energy is that of a structure which the potential relaxed and DFT didn't, since DFT's forces on it were already small.", "On the potential's interstitial and saddle, r²SCAN found forces of 0.04 eV/Å (rms). Relaxing the saddle in r²SCAN moved atoms by up to 0.09 Å. That took 1 step for the saddle.", "Joining hops into one network in all three directions takes 0.32 eV, by a calculation that rests partly on structures which only the potential relaxed.", "In the supercell the potential has 0.27 eV for the saddle that limits its own easiest path, and on the same structures, with no atom moved, a second potential, PET-OMat, has 0.24 eV.", "The search follows a limited number of forms and hops, and can miss a lower path. Of 4 candidate hops, 3 were followed to a saddle, and 1 of those proved to be several hops in a row.", "The remaining notes are on the crystal's structure and ground state.", "In r²SCAN, a gap as narrow as this crystal's is often half the real one, or less."]}, "run_times": {"this_property": ["The learned potential PET-MAD, relaxations and nudged elastic bands for an interstitial's hops (81 atoms, at least 3 paths, minima and saddles relaxed again with 321 atoms): 3.0 min on 16 vCPUs (AMD EPYC).", "The learned potential PET-MAD, finite-difference Hessian to precondition DFT's steps, 2 runs (81 atoms): 91 to 95 s each on 4 vCPUs (AMD EPYC).", "r²SCAN single point, 3 runs (81 atoms, 4 k-points, charged cell): 28 to 89 s each on 16 vCPUs, summing to 3.4 min.", "Together these used 1.9 vCPU-hours."]}}